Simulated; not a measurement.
{"material": "amorphous SiO₂/largely crystalline HfO₂ with an oxide layer of 75% W and 25% Ge", "family": "dipole layers between amorphous silica and largely crystalline hafnia", "design": {"dopant": "W", "codopant": "Ge", "share": 25}, "added_cations_1e14_per_cm2": {"Ge": 1.81, "W": 5.44}, "method": "Learned potentials made this structure. NEP89 quenched the two films, and PET-MAD relaxed them, and then, with every mass set to 25 u, melted the middle of the stack at 5000 K, held it at 3200 K for 4.5 ps, cooled it to 1400 K in 9 ps and then to 100 K, and relaxed it. r²SCAN at 500 eV (PAW, Γ point, dipole correction) then relaxed it for up to 12 steps, towards 0.12 eV/Å. Atoms tagged 0 stayed where the potentials put them, and those tagged 2 moved as one body. The undoped stacks' and crystalline oxides' values were calculated beforehand in the DFT code, with the same PAW files. A threshold shift is the vacuum step of a blank, which is the same stack with a layer of HfO₂, less this stack's.", "check_against_measurements": "This method missed its check: for six elements, differences between mean shifts were 0.32 V off, where 0.25 was allowed and predicting no change gives 0.44. That supports a large change's direction, and not its size. The other quantities are unchecked. No measured shift was compared for Ge. No measured shift was compared for W.", "limits": "There is no silicon channel, gate metal or fixed charge, and the layer was put at the interface by hand. The potentials have no explicit long-range electrostatics. PET-MAD's energies favour large dipoles more than r²SCAN's do, so it probably exaggerates differences between layers. The slab's free faces can set its gap. The melt's height is fixed by an assumed volume for each oxide, which the added thickness mostly repeats.", "note": "This is one small glass. Its step scatters from glass to glass by 0.6 to 1.2 V, depending on the layer, so only the mean of many is a prediction. A state's shares are as the DFT code divides it among the atoms, and another division would give other shares.", "zero_of_the_shifts": "The blank only adds HfO₂ to HfO₂, which should shift nothing, yet its vacuum step lies 0.26 ± 0.05 V from that of the stack with no layer, for an unknown cause. So the zero of these shifts is unsure by about that much, and those from the blank were mostly more negative than the measured ones.", "threshold_shift_of_all_cells_V": {"mean": -0.291, "standard_error": 0.09, "cells": 120, "mean_from_the_stack_with_no_layer": -0.028}, "r2SCAN": {"vacuum_step_hafnia_less_silica_eV": -2.131, "slab_gap_eV": 2.645, "highest_filled_state_shares": {"Si": 0.0, "O": 0.95, "Hf": 0.04, "W": 0.01, "Ge": 0.0}, "lowest_empty_state_shares": {"Si": 0.0, "O": 0.39, "Hf": 0.03, "W": 0.57, "Ge": 0.01}, "threshold_shift_V": 0.531, "largest_force_left_eV_per_angstrom": 0.759, "dopants": {"Ge": {"effective_coordination_number": 4.45, "oxygen_bond_angstrom": 1.772, "share_of_its_oxygens_on_Si": 0.11, "share_of_its_oxygens_on_Hf": 0.67}, "W": {"effective_coordination_number": 4.81, "oxygen_bond_angstrom": 1.856, "share_of_its_oxygens_on_Si": 0.17, "share_of_its_oxygens_on_Hf": 0.53}}, "Si_O_Si_bridges": 43, "oxygens_on_one_Si": 10, "O_O_bonds": 0}, "structure_from_the_learned_potentials": {"cell_angstrom": [10.5, 10.5, 30.0], "elements": "Si Si Si Si O Si O O O O O O O O Si O Si O O O O Si Si O Si O Si Si O Si O Si O O Si O O Si Si O Si O O O Si O Si O O O O O O O O Si O O O Si O O O O O O Si O O O Si O O O O Hf Hf Hf O O Hf O Hf O Hf O O Hf O O Hf Hf O O Hf Hf O O Hf Hf O O O O Hf O O Hf O Hf O O Hf O O O O O O O Hf O O O O Hf Hf O O O O O Hf Hf O O O O O O O O Hf Hf W O W O O Ge W O O O O O O O O W O Ge O O O O O O O O W W O O", "tags": "101101010100101010011001100100000010100100011100110111110010110101011110122222222111122111122121111111221112212121212212111211212211122212122222111111111111111111111111111111", "positions_angstrom": [[5.72, 10.493, 12.844], [0.029, 0.477, 6.082], [5.801, 2.995, 11.859], [1.327, 0.891, 9.696], [0.359, 4.674, 5.443], [9.179, 2.296, 10.754], [9.82, 3.483, 7.465], [7.974, 1.228, 10.956], [0.684, 6.24, 7.652], [6.624, 9.685, 11.733], [0.181, 1.954, 5.43], [3.672, 9.9, 7.734], [10.132, 7.397, 10.088], [10.15, 7.222, 5.454], [4.624, 3.888, 9.38], [7.643, 7.976, 5.532], [10.299, 6.154, 8.996], [6.54, 6.491, 7.33], [8.519, 3.264, 5.162], [5.945, 10.486, 9.327], [2.204, 8.604, 12.169], [5.299, 6.483, 8.342], [2.772, 0.63, 7.133], [4.574, 3.804, 12.5], [7.224, 10.409, 10.383], [7.267, 3.893, 7.384], [9.726, 9.904, 8.603], [3.236, 4.374, 11.843], [4.418, 3.445, 7.833], [9.18, 8.419, 5.958], [9.658, 9.838, 5.283], [4.358, 3.107, 6.263], [4.987, 6.878, 5.251], [2.139, 1.494, 8.361], [1.84, 4.024, 14.362], [1.559, 10.446, 6.29], [4.146, 10.158, 12.712], [0.732, 6.16, 6.022], [6.57, 6.749, 5.742], [5.312, 8.008, 8.844], [3.713, 6.039, 5.914], [9.44, 8.628, 7.577], [3.912, 6.239, 7.518], [5.567, 2.89, 10.239], [4.686, 9.477, 8.982], [3.633, 7.779, 14.38], [8.556, 4.02, 8.339], [9.779, 0.637, 7.527], [5.817, 1.537, 12.466], [9.572, 2.932, 12.167], [2.232, 6.563, 5.521], [0.05, 1.795, 10.063], [5.38, 5.339, 9.454], [8.901, 5.869, 12.032], [8.441, 3.295, 9.729], [10.301, 6.293, 11.33], [7.074, 5.351, 5.091], [8.817, 5.601, 8.662], [9.143, 1.717, 19.068], [9.993, 3.36, 5.854], [0.377, 5.178, 10.219], [2.208, 0.653, 11.053], [3.708, 4.437, 5.566], [0.684, 9.932, 9.304], [3.584, 1.677, 6.174], [2.088, 3.709, 12.776], [7.146, 3.866, 5.76], [3.23, 4.036, 10.247], [3.738, 9.307, 10.248], [8.464, 9.751, 9.59], [3.047, 9.846, 11.576], [5.812, 2.971, 5.529], [10.16, 9.942, 16.097], [0.691, 6.671, 24.856], [7.694, 6.67, 24.849], [4.194, 0.052, 23.378], [5.943, 2.716, 24.479], [7.693, 0.054, 23.38], [5.943, 4.187, 23.086], [9.445, 6.715, 22.893], [9.442, 2.716, 24.485], [4.009, 5.509, 21.302], [3.363, 2.167, 17.135], [8.112, 7.839, 20.854], [2.286, 7.517, 20.924], [5.944, 6.714, 22.893], [9.444, 4.187, 23.095], [3.531, 7.034, 17.743], [3.762, 2.715, 20.943], [7.614, 4.356, 18.165], [5.65, 1.964, 20.837], [7.694, 5.301, 23.376], [7.689, 3.864, 24.906], [0.95, 5.541, 21.254], [0.694, 5.303, 23.381], [8.668, 4.333, 13.168], [0.275, 8.004, 20.749], [3.421, 3.85, 18.459], [9.246, 9.442, 20.528], [2.362, 1.067, 20.628], [4.192, 5.658, 16.627], [9.428, 4.232, 20.174], [2.44, 1.467, 22.896], [2.442, 9.44, 23.095], [9.711, 2.242, 20.933], [7.956, 0.189, 21.3], [0.987, 8.189, 14.426], [0.691, 0.054, 23.382], [5.945, 1.464, 22.896], [6.007, 7.095, 20.691], [2.439, 6.718, 22.898], [4.335, 0.757, 16.071], [4.193, 5.302, 23.377], [9.446, 9.685, 18.547], [4.195, 6.668, 24.852], [4.17, 8.93, 17.978], [9.442, 9.438, 23.09], [4.194, 3.861, 24.904], [2.452, 6.369, 19.291], [5.944, 9.436, 23.089], [5.438, 4.602, 17.786], [7.489, 5.501, 21.11], [5.235, 6.353, 18.965], [0.692, 1.421, 24.856], [0.816, 1.22, 17.656], [9.564, 6.304, 20.712], [2.443, 2.716, 24.482], [7.454, 0.531, 16.923], [7.692, 9.112, 24.906], [0.69, 9.114, 24.907], [1.18, 2.792, 20.532], [2.152, 5.609, 14.549], [2.701, 4.337, 20.301], [2.442, 7.966, 24.483], [4.194, 9.111, 24.906], [0.693, 3.864, 24.909], [8.471, 4.665, 15.331], [7.693, 1.421, 24.855], [4.279, 8.153, 20.951], [4.192, 1.419, 24.851], [2.443, 4.188, 23.093], [9.442, 1.467, 22.899], [5.943, 7.964, 24.479], [9.442, 7.965, 24.479], [9.635, 0.792, 17.586], [6.838, 6.173, 16.771], [8.514, 5.813, 17.141], [0.384, 0.368, 21.157], [3.188, 0.991, 18.809], [7.616, 4.077, 19.974], [2.463, 7.106, 13.316], [9.386, 7.173, 16.078], [5.866, 3.702, 19.708], [6.225, 10.342, 14.388], [2.526, 9.447, 20.096], [7.652, 2.709, 21.119], [9.314, 2.004, 16.144], [2.412, 3.098, 15.558], [10.148, 4.648, 17.254], [6.174, 1.125, 15.81], [9.002, 6.576, 18.695], [9.816, 3.617, 15.909], [0.732, 6.518, 12.574], [5.655, 0.706, 19.311], [4.259, 0.298, 21.297], [7.048, 3.863, 12.322], [6.806, 2.427, 14.882], [0.186, 3.81, 14.409], [1.644, 7.857, 17.092], [6.153, 8.847, 19.698], [0.312, 8.3, 16.01], [4.547, 9.711, 19.577], [5.336, 2.741, 16.992], [3.329, 6.001, 12.104]]}, "structure_after_r2SCAN": {"cell_angstrom": [10.5, 10.5, 30.0], "elements": "Si Si Si Si O Si O O O O O O O O Si O Si O O O O Si Si O Si O Si Si O Si O Si O O Si O O Si Si O Si O O O Si O Si O O O O O O O O Si O O O Si O O O O O O Si O O O Si O O O O Hf Hf Hf O O Hf O Hf O Hf O O Hf O O Hf Hf O O Hf Hf O O Hf Hf O O O O Hf O O Hf O Hf O O Hf O O O O O O O Hf O O O O Hf Hf O O O O O Hf Hf O O O O O O O O Hf Hf W O W O O Ge W O O O O O O O O W O Ge O O O O O O O O W W O O", "tags": "101101010100101010011001100100000010100100011100110111110010110101011110122222222111122111122121111111221112212121212212111211212211122212122222111111111111111111111111111111", "positions_angstrom": [[5.872, 10.762, 12.774], [0.029, 0.477, 6.082], [5.706, 3.142, 11.786], [1.306, 0.996, 9.715], [0.359, 4.674, 5.443], [9.163, 2.356, 10.753], [9.82, 3.483, 7.465], [8.114, 1.152, 10.767], [0.684, 6.24, 7.652], [6.644, 9.784, 11.708], [0.181, 1.954, 5.43], [3.672, 9.9, 7.734], [10.096, 7.412, 10.052], [10.15, 7.222, 5.454], [4.555, 3.964, 9.358], [7.643, 7.976, 5.532], [10.29, 6.158, 8.994], [6.54, 6.491, 7.33], [8.519, 3.264, 5.162], [6.033, 10.477, 9.212], [2.519, 8.814, 12.248], [5.299, 6.483, 8.342], [2.772, 0.63, 7.133], [4.315, 3.54, 12.526], [7.271, 10.375, 10.301], [7.267, 3.893, 7.384], [9.726, 9.904, 8.603], [3.194, 4.518, 11.887], [4.418, 3.445, 7.833], [9.18, 8.419, 5.958], [9.658, 9.838, 5.283], [4.358, 3.107, 6.263], [4.987, 6.878, 5.251], [2.139, 1.494, 8.361], [1.569, 4.33, 14.263], [1.559, 10.446, 6.29], [4.264, 10.634, 12.648], [0.732, 6.16, 6.022], [6.57, 6.749, 5.742], [5.252, 7.997, 8.882], [3.713, 6.039, 5.914], [9.44, 8.628, 7.577], [3.912, 6.239, 7.518], [5.396, 2.884, 10.208], [4.728, 9.51, 8.946], [3.388, 8.008, 14.722], [8.556, 4.02, 8.339], [9.779, 0.637, 7.527], [6.268, 1.756, 12.355], [9.251, 2.96, 12.239], [2.232, 6.563, 5.521], [0.112, 1.989, 10.133], [5.427, 5.34, 9.439], [9.077, 5.91, 12.228], [8.398, 3.347, 9.749], [10.345, 6.352, 11.313], [7.074, 5.351, 5.091], [8.817, 5.601, 8.662], [8.948, 2.107, 18.849], [9.993, 3.36, 5.854], [0.369, 5.199, 10.231], [2.212, 0.809, 11.06], [3.708, 4.437, 5.566], [0.633, 10.036, 9.387], [3.584, 1.677, 6.174], [1.875, 4.043, 12.697], [7.146, 3.866, 5.76], [3.215, 4.308, 10.265], [3.857, 9.539, 10.272], [8.463, 9.602, 9.561], [3.185, 10.119, 11.578], [5.812, 2.971, 5.529], [9.894, 10.379, 15.792], [0.437, 7.161, 24.601], [7.441, 7.161, 24.594], [3.94, 0.542, 23.124], [5.69, 3.207, 24.224], [7.44, 0.544, 23.125], [5.69, 4.677, 22.831], [9.192, 7.206, 22.638], [9.189, 3.206, 24.231], [3.704, 6.003, 21.034], [3.25, 2.557, 16.917], [7.875, 8.315, 20.614], [2.073, 7.946, 20.617], [5.691, 7.205, 22.638], [9.19, 4.677, 22.84], [3.301, 7.515, 17.331], [3.502, 3.192, 20.687], [7.376, 4.846, 17.961], [5.397, 2.433, 20.587], [7.44, 5.792, 23.121], [7.436, 4.354, 24.651], [0.735, 6.012, 20.974], [0.44, 5.794, 23.127], [8.312, 4.378, 13.174], [0.049, 8.462, 20.514], [3.246, 4.242, 18.209], [9.017, 9.902, 20.304], [2.113, 1.53, 20.373], [3.982, 6.022, 16.392], [9.181, 4.695, 19.967], [2.186, 1.958, 22.642], [2.189, 9.93, 22.84], [9.46, 2.707, 20.678], [7.731, 0.666, 21.056], [0.849, 8.534, 14.194], [0.438, 0.544, 23.127], [5.692, 1.954, 22.641], [5.754, 7.611, 20.401], [2.186, 7.208, 22.643], [4.27, 1.171, 15.846], [3.94, 5.793, 23.122], [9.226, 10.038, 18.312], [3.942, 7.159, 24.597], [3.962, 9.392, 17.718], [9.189, 9.929, 22.835], [3.941, 4.352, 24.65], [2.271, 6.845, 18.946], [5.691, 9.926, 22.834], [5.197, 5.063, 17.592], [7.236, 5.991, 20.861], [5.016, 6.847, 18.697], [0.439, 1.912, 24.602], [0.677, 1.484, 17.527], [9.332, 6.78, 20.442], [2.19, 3.206, 24.227], [7.287, 1.001, 16.806], [7.438, 9.603, 24.652], [0.437, 9.604, 24.652], [0.941, 3.245, 20.22], [1.889, 5.892, 14.555], [2.444, 4.802, 20.006], [2.188, 8.456, 24.228], [3.94, 9.601, 24.651], [0.44, 4.354, 24.654], [8.245, 5.017, 15.297], [7.44, 1.911, 24.601], [4.043, 8.644, 20.711], [3.939, 1.91, 24.596], [2.19, 4.679, 22.838], [9.189, 1.957, 22.644], [5.69, 8.455, 24.224], [9.189, 8.455, 24.224], [9.485, 1.148, 17.396], [6.643, 6.74, 16.534], [8.276, 6.28, 16.914], [0.153, 0.839, 20.936], [3.039, 1.391, 18.579], [7.369, 4.553, 19.762], [2.492, 7.312, 13.368], [9.227, 7.548, 15.809], [5.614, 4.188, 19.506], [6.27, 10.696, 14.352], [2.285, 9.911, 19.834], [7.404, 3.168, 20.881], [9.207, 2.434, 16.03], [2.134, 3.374, 15.433], [9.998, 5.128, 17.153], [6.099, 1.602, 15.639], [8.802, 7.054, 18.462], [9.678, 4.059, 15.863], [0.948, 6.848, 12.338], [5.434, 1.191, 19.068], [4.016, 0.78, 21.051], [6.715, 4.371, 12.066], [6.834, 2.834, 14.638], [-0.065, 4.176, 14.3], [1.345, 8.373, 16.915], [5.915, 9.334, 19.438], [0.091, 8.744, 15.731], [4.292, 10.188, 19.309], [5.21, 3.219, 16.699], [3.537, 6.094, 12.388]]}, "run_times": ["melt and quench of 2 cells with the learned potential PET-MAD, 64 runs (174 atoms): 2,269 to 6,109 s each on 4 vCPUs (AMD EPYC, Intel Xeon).", "r²SCAN relaxation, 127 runs (174 atoms): 127 to 1,361 s each on 16 vCPUs (AMD EPYC, Intel Xeon).", "HSE06 single point, 4 runs (174 atoms): 421 to 807 s each on 16 vCPUs (AMD EPYC, Intel Xeon)."]}